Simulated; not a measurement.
{"material": "amorphous SiO₂/largely crystalline HfO₂ with an oxide layer of 50% Ba and 50% P", "family": "dipole layers between amorphous silica and largely crystalline hafnia", "design": {"dopant": "P", "codopant": "Ba", "share": 50}, "added_cations_1e14_per_cm2": {"Ba": 3.63, "P": 3.63}, "method": "Learned potentials made this structure. NEP89 quenched the two films, and PET-MAD relaxed them, and then, with every mass set to 25 u, melted the middle of the stack at 5000 K, held it at 3200 K for 4.5 ps, cooled it to 1400 K in 9 ps and then to 100 K, and relaxed it. r²SCAN at 500 eV (PAW, Γ point, dipole correction) then relaxed it for up to 12 steps, towards 0.12 eV/Å. Atoms tagged 0 stayed where the potentials put them, and those tagged 2 moved as one body. The undoped stacks' and crystalline oxides' values were calculated beforehand in the DFT code, with the same PAW files. A threshold shift is the vacuum step of a blank, which is the same stack with a layer of HfO₂, less this stack's. In trials with P alone, no chain of bonds joined the silica to the hafnia in 3 of 16 cells. The shift of such a cell is that of two separate faces with the oxide between them, and not of a bonded gate stack.", "check_against_measurements": "This method missed its check: for six elements, differences between mean shifts were 0.32 V off, where 0.25 was allowed and predicting no change gives 0.44. That supports a large change's direction, and not its size. The other quantities are unchecked. No measured shift was compared for Ba. No measured shift was compared for P.", "limits": "There is no silicon channel, gate metal or fixed charge, and the layer was put at the interface by hand. The potentials have no explicit long-range electrostatics. PET-MAD's energies favour large dipoles more than r²SCAN's do, so it probably exaggerates differences between layers. The slab's free faces can set its gap. The melt's height is fixed by an assumed volume for each oxide, which the added thickness mostly repeats.", "note": "This is one small glass. Its step scatters from glass to glass by 0.6 to 1.2 V, depending on the layer, so only the mean of many is a prediction. A state's shares are as the DFT code divides it among the atoms, and another division would give other shares.", "zero_of_the_shifts": "The blank only adds HfO₂ to HfO₂, which should shift nothing, yet its vacuum step lies 0.26 ± 0.05 V from that of the stack with no layer, for an unknown cause. So the zero of these shifts is unsure by about that much, and those from the blank were mostly more negative than the measured ones.", "threshold_shift_of_all_cells_V": {"mean": -0.84, "standard_error": 0.082, "cells": 128, "mean_from_the_stack_with_no_layer": -0.575}, "r2SCAN": {"vacuum_step_hafnia_less_silica_eV": 0.352, "slab_gap_eV": 3.729, "highest_filled_state_shares": {"O": 0.95, "Si": 0.0, "Hf": 0.05, "P": 0.0, "Ba": 0.0}, "lowest_empty_state_shares": {"O": 0.67, "Si": 0.24, "Hf": 0.01, "P": 0.0, "Ba": 0.08}, "threshold_shift_V": -1.237, "largest_force_left_eV_per_angstrom": 0.086, "dopants": {"Ba": {"effective_coordination_number": 5.37, "oxygen_bond_angstrom": 2.709, "share_of_its_oxygens_on_Si": 0.3, "share_of_its_oxygens_on_Hf": 0.65}, "P": {"effective_coordination_number": 3.96, "oxygen_bond_angstrom": 1.535, "share_of_its_oxygens_on_Si": 0.12, "share_of_its_oxygens_on_Hf": 0.75}}, "Si_O_Si_bridges": 45, "oxygens_on_one_Si": 6, "O_O_bonds": 0}, "structure_from_the_learned_potentials": {"cell_angstrom": [10.5, 10.5, 30.0], "elements": "O Si O O O O Si O O O Si O O Si O O Si Si Si O O Si O O O Si Si O Si O O O Si O O Si Si O O Si O Si O Si O O O O Si Si O O Si O O Si O O Si O O O O O O O Si O O O Si O O O Hf O O O O O Hf O O Hf O O Hf O O O Hf O O O Hf O O O Hf O Hf O O O O O O O O O O O Hf O O Hf Hf Hf O O Hf O O Hf Hf Hf Hf Hf Hf Hf O O O Hf Hf Hf O O O O O O Hf O P O P Ba O O O Ba O O Ba P O O O O P O O O Ba O", "tags": "0100100010110011011101001011001101001001100010000001001000010111011011111122122211121122122121122121112221121222221121222221212221111111211112121111111111111111111111", "positions_angstrom": [[7.891, 5.193, 6.345], [7.537, 1.454, 11.539], [6.822, 0.282, 8.074], [1.609, 0.13, 8.025], [2.268, 1.097, 10.014], [0.536, 1.276, 5.904], [8.693, 3.921, 7.009], [8.406, 7.182, 8.046], [1.058, 1.813, 12.232], [0.491, 7.145, 7.938], [9.283, 4.8, 10.068], [7.683, 1.709, 9.949], [2.058, 3.404, 5.395], [9.74, 7.282, 8.985], [8.209, 5.755, 10.889], [6.948, 8.906, 9.987], [4.563, 2.6, 8.283], [2.278, 1.07, 13.053], [3.53, 5.012, 11.652], [5.116, 8.672, 11.943], [5.439, 8.671, 7.778], [8.918, 7.134, 11.526], [3.94, 5.146, 5.256], [1.858, 6.798, 5.665], [3.621, 6.595, 12.149], [4.308, 0.776, 5.955], [4.242, 7.63, 11.07], [9.898, 6.905, 12.727], [6.03, 9.64, 8.928], [7.02, 7.79, 5.872], [6.982, 4.59, 13.517], [3.708, 1.085, 12.093], [7.302, 1.797, 8.341], [9.434, 8.166, 10.302], [4.41, 7.724, 5.51], [0.564, 7.515, 6.342], [6.666, 9.032, 11.562], [9.622, 7.086, 5.714], [4.414, 2.258, 5.206], [10.305, 2.135, 11.292], [9.043, 1.482, 12.085], [1.221, 1.483, 8.827], [6.127, 2.892, 8.381], [3.434, 6.524, 5.992], [2.657, 1.969, 14.37], [3.928, 3.719, 7.329], [5.436, 10.142, 5.597], [4.317, 1.161, 7.546], [8.194, 6.815, 6.466], [3.628, 3.622, 5.74], [8.135, 2.38, 7.057], [2.998, 7.843, 9.983], [0.884, 2.815, 6.324], [3.536, 6.479, 7.602], [10.384, 1.6, 9.722], [1.424, 10.497, 6.403], [8.848, 4.271, 8.57], [2.868, 0.084, 5.667], [5.616, 8.594, 6.161], [9.909, 3.693, 11.054], [0.703, 9.109, 6.084], [5.094, 8.071, 16.876], [10.36, 5.939, 9.763], [4.841, 10.402, 9.865], [10.112, 3.799, 6.236], [4.23, 2.498, 9.854], [3.614, 6.477, 9.194], [1.507, 2.741, 7.84], [3.136, 5.134, 10.041], [7.635, 7.954, 12.244], [3.796, 1.054, 10.471], [5.093, 6.774, 9.935], [1.45, 6.719, 19.217], [6.381, 2.785, 19.672], [10.113, 0.616, 23.265], [8.365, 9.999, 22.978], [8.64, 1.099, 18.749], [6.613, 9.677, 24.789], [8.364, 7.276, 22.786], [8.36, 2.026, 22.778], [3.888, 6.4, 16.583], [8.277, 9.075, 19.455], [7.107, 0.805, 16.142], [4.862, 8.53, 24.367], [9.886, 5.831, 21.205], [6.59, 0.775, 21.187], [1.361, 8.532, 24.37], [1.361, 4.753, 22.98], [4.03, 6.119, 18.681], [4.862, 10.0, 22.975], [8.362, 3.277, 24.364], [3.399, 3.588, 19.922], [8.363, 4.751, 22.978], [9.097, 6.05, 19.018], [4.765, 2.539, 20.751], [3.113, 1.984, 24.734], [3.117, 7.236, 24.742], [3.156, 4.405, 16.84], [6.612, 5.865, 23.269], [1.4, 9.21, 19.131], [1.792, 7.882, 20.731], [3.755, 8.556, 20.4], [4.86, 4.752, 22.979], [6.609, 7.237, 24.737], [6.611, 1.985, 24.732], [3.089, 6.16, 21.171], [10.321, 6.873, 15.758], [4.858, 7.277, 22.782], [2.364, 7.718, 16.499], [4.86, 2.026, 22.778], [10.108, 1.983, 24.737], [1.362, 10.001, 22.977], [3.112, 0.616, 23.263], [1.359, 7.279, 22.788], [0.834, 5.439, 17.337], [8.174, 7.433, 20.609], [8.364, 8.529, 24.369], [2.91, 4.0, 14.686], [3.111, 9.678, 24.79], [1.358, 2.028, 22.78], [4.861, 3.277, 24.364], [10.114, 9.676, 24.793], [10.109, 7.234, 24.746], [2.42, 4.865, 18.825], [10.112, 5.867, 23.272], [10.075, 9.96, 19.588], [1.36, 3.279, 24.366], [6.614, 0.614, 23.262], [3.111, 5.867, 23.271], [8.185, 1.938, 20.551], [3.778, 5.821, 14.713], [3.852, 0.822, 20.686], [5.064, 4.412, 11.855], [4.944, 6.842, 20.516], [0.749, 7.787, 17.606], [5.292, 9.929, 20.247], [6.611, 4.425, 24.792], [6.344, 8.416, 21.013], [9.881, 0.837, 21.063], [8.764, 3.813, 20.108], [6.66, 5.922, 21.159], [10.111, 4.424, 24.794], [7.756, 10.123, 17.572], [3.11, 4.425, 24.794], [9.758, 4.975, 19.928], [6.901, 0.04, 12.071], [6.362, 7.317, 17.357], [1.617, 7.621, 13.761], [10.214, 8.404, 20.882], [7.558, 8.105, 16.798], [6.508, 2.476, 12.271], [7.298, 3.324, 17.271], [6.189, 5.931, 16.659], [6.464, 7.141, 18.867], [5.034, 0.45, 14.736], [5.89, 3.737, 12.997], [5.961, 10.205, 18.453], [9.922, 9.361, 17.499], [1.007, 4.76, 14.922], [0.573, 4.289, 19.598], [0.081, 5.336, 16.016], [4.97, 3.207, 14.11], [2.574, 4.269, 12.663], [9.259, 4.607, 16.056], [7.974, 6.6, 14.584], [2.118, 10.05, 13.464]]}, "structure_after_r2SCAN": {"cell_angstrom": [10.5, 10.5, 30.0], "elements": "O Si O O O O Si O O O Si O O Si O O Si Si Si O O Si O O O Si Si O Si O O O Si O O Si Si O O Si O Si O Si O O O O Si Si O O Si O O Si O O Si O O O O O O O Si O O O Si O O O Hf O O O O O Hf O O Hf O O Hf O O O Hf O O O Hf O O O Hf O Hf O O O O O O O O O O O Hf O O Hf Hf Hf O O Hf O O Hf Hf Hf Hf Hf Hf Hf O O O Hf Hf Hf O O O O O O Hf O P O P Ba O O O Ba O O Ba P O O O O P O O O Ba O", "tags": "0100100010110011011101001011001101001001100010000001001000010111011011111122122211121122122121122121112221121222221121222221212221111111211112121111111111111111111111", "positions_angstrom": [[7.891, 5.193, 6.345], [7.528, 1.445, 11.519], [6.822, 0.282, 8.074], [1.609, 0.13, 8.025], [2.277, 1.104, 9.994], [0.536, 1.276, 5.904], [8.693, 3.921, 7.009], [8.406, 7.182, 8.046], [1.046, 1.747, 12.199], [0.491, 7.145, 7.938], [9.287, 4.797, 10.066], [7.7, 1.702, 9.93], [2.058, 3.404, 5.395], [9.74, 7.282, 8.985], [8.195, 5.756, 10.844], [6.946, 8.888, 9.971], [4.563, 2.6, 8.283], [2.255, 0.965, 13.008], [3.487, 4.975, 11.614], [5.123, 8.648, 11.926], [5.439, 8.671, 7.778], [8.902, 7.12, 11.514], [3.94, 5.146, 5.256], [1.858, 6.798, 5.665], [3.619, 6.553, 12.134], [4.308, 0.776, 5.955], [4.249, 7.595, 11.074], [9.87, 6.831, 12.703], [6.03, 9.64, 8.928], [7.02, 7.79, 5.872], [6.923, 4.506, 13.45], [3.692, 1.021, 12.075], [7.302, 1.797, 8.341], [9.438, 8.161, 10.301], [4.41, 7.724, 5.51], [0.564, 7.515, 6.342], [6.669, 9.018, 11.549], [9.622, 7.086, 5.714], [4.414, 2.258, 5.206], [10.296, 2.126, 11.287], [9.022, 1.51, 12.083], [1.221, 1.483, 8.827], [6.127, 2.892, 8.381], [3.434, 6.524, 5.992], [2.6, 1.845, 14.341], [3.928, 3.719, 7.329], [5.436, 10.142, 5.597], [4.317, 1.161, 7.546], [8.194, 6.815, 6.466], [3.628, 3.622, 5.74], [8.135, 2.38, 7.057], [3.014, 7.839, 9.982], [0.884, 2.815, 6.324], [3.536, 6.479, 7.602], [10.378, 1.59, 9.709], [1.424, 10.497, 6.403], [8.848, 4.271, 8.57], [2.868, 0.084, 5.667], [5.616, 8.594, 6.161], [9.924, 3.69, 11.04], [0.703, 9.109, 6.084], [4.943, 7.903, 16.814], [10.364, 5.934, 9.75], [4.845, 10.395, 9.852], [10.112, 3.799, 6.236], [4.234, 2.487, 9.85], [3.615, 6.473, 9.191], [1.507, 2.741, 7.84], [3.115, 5.127, 9.998], [7.628, 7.938, 12.23], [3.798, 1.041, 10.465], [5.097, 6.752, 9.924], [1.334, 6.422, 19.145], [6.257, 2.516, 19.663], [10.007, 0.295, 23.189], [8.26, 9.678, 22.902], [8.574, 0.861, 18.724], [6.508, 9.356, 24.713], [8.258, 6.955, 22.71], [8.255, 1.705, 22.702], [3.788, 6.202, 16.534], [8.161, 8.82, 19.404], [7.063, 0.694, 16.146], [4.756, 8.209, 24.291], [9.798, 5.509, 21.114], [6.499, 0.456, 21.112], [1.256, 8.211, 24.294], [1.256, 4.432, 22.904], [3.905, 5.828, 18.589], [4.756, 9.68, 22.899], [8.256, 2.956, 24.288], [3.268, 3.258, 19.745], [8.257, 4.43, 22.902], [8.961, 5.751, 18.925], [4.622, 2.268, 20.686], [3.008, 1.664, 24.658], [3.011, 6.915, 24.667], [3.022, 4.18, 16.704], [6.507, 5.544, 23.193], [1.296, 8.915, 19.08], [1.696, 7.567, 20.671], [3.654, 8.256, 20.318], [4.754, 4.431, 22.903], [6.503, 6.916, 24.661], [6.506, 1.664, 24.656], [2.982, 5.847, 21.082], [10.22, 6.716, 15.672], [4.753, 6.956, 22.707], [2.249, 7.494, 16.459], [4.754, 1.705, 22.702], [10.003, 1.663, 24.661], [1.256, 9.68, 22.901], [3.006, 0.295, 23.187], [1.253, 6.958, 22.712], [0.688, 5.206, 17.219], [8.06, 7.168, 20.547], [8.258, 8.208, 24.293], [2.811, 3.885, 14.604], [3.005, 9.357, 24.714], [1.253, 1.708, 22.704], [4.755, 2.956, 24.288], [10.008, 9.355, 24.717], [10.004, 6.913, 24.67], [2.287, 4.575, 18.707], [10.006, 5.546, 23.196], [9.969, 9.678, 19.557], [1.255, 2.958, 24.29], [6.508, 0.293, 23.186], [3.005, 5.546, 23.195], [8.073, 1.65, 20.535], [3.682, 5.694, 14.641], [3.763, 0.53, 20.607], [5.011, 4.368, 11.801], [4.837, 6.55, 20.448], [0.635, 7.54, 17.569], [5.197, 9.641, 20.17], [6.506, 4.104, 24.716], [6.238, 8.124, 20.957], [9.769, 0.544, 21.021], [8.629, 3.528, 20.008], [6.554, 5.626, 21.062], [10.006, 4.103, 24.718], [7.682, 9.948, 17.537], [3.004, 4.104, 24.718], [9.635, 4.682, 19.836], [6.933, 0.016, 12.037], [6.224, 7.163, 17.279], [1.574, 7.501, 13.748], [10.101, 8.089, 20.806], [7.405, 7.961, 16.714], [6.44, 2.435, 12.176], [7.353, 3.249, 17.387], [6.071, 5.784, 16.563], [6.323, 6.94, 18.776], [4.913, 0.414, 14.964], [5.82, 3.668, 12.94], [5.864, 9.969, 18.376], [9.799, 9.112, 17.461], [0.91, 4.644, 14.78], [0.43, 3.985, 19.453], [-0.032, 5.175, 15.878], [4.888, 3.123, 14.024], [2.498, 4.205, 12.563], [9.146, 4.453, 15.86], [7.879, 6.499, 14.54], [2.074, 9.938, 13.361]]}, "run_times": ["melt and quench of 2 cells with the learned potential PET-MAD, 64 runs (166 atoms): 2,567 to 7,205 s each on 4 vCPUs (AMD EPYC, Intel Xeon).", "r²SCAN relaxation, 128 runs (166 atoms): 124 to 1,775 s each on 16 vCPUs (AMD EPYC, Intel Xeon).", "HSE06 single point, 4 runs (166 atoms): 391 to 830 s each on 16 vCPUs (AMD EPYC)."]}